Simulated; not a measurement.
{"formula": "PtSb", "space_group": "P6_3/mmc", "property": "pair of antisites", "of": {"defect": "Pt and Sb on each other's sites", "charge": 0}, "method": {"name": "r²SCAN supercell, relaxed in a fixed cell", "program": "dft", "known_error": "It wasn't checked against measurement; in our tests larger cells changed it by up to 0.52 eV, and may change it by more where the two atoms aren't neighbours or leave their sites."}, "notes": ["Two nearby atoms of unlike elements, from among Pt and Sb, were exchanged in a supercell of 48 atoms that repeats every 10.0 Å, and all atoms were relaxed in the fixed cell.", "The values leave out spin–orbit coupling."], "values": {"energy_to_exchange_two_nearby_atoms_eV": 3.25}, "structure": {"cell": {"a": 4.179, "c": 5.528}, "sites": [["Pt", "2a", 0, 0, 0], ["Sb", "2c", "1/3", "2/3", 0.25]], "relaxed_in": "r²SCAN", "starting_structure": "a measured one from the Crystallography Open Database"}, "ground_state": {"method": "r²SCAN", "program": "dft", "energy_above_hull_meV_per_atom": 12, "magnetic_order": "none"}, "notes_on_the_results": {"notes": ["The cheapest pair that stays exchanged is Pt–Sb (4.80 Å), whose exchange takes 3.25 eV.", "The mean distance to the atoms that were nearest to each site goes from 2.78 to 2.91 Å with Sb on Pt's site (2 Pt and 6 Sb, which end at 2.78 to 2.98 Å) and from 2.78 to 2.77 Å with Pt on Sb's site (6 Pt).", "The final run's finer k-points raised the swap's energy by 0.38 eV, which is included. A learned potential (PET-OMat) gave DFT its first guesses, and found no other low minimum by pushing the atoms around this pair, leaving aside any in which it goes back. Also relaxed: Pt–Sb (5.02 Å), 0.03 eV higher. Pt–Sb (2.78 Å) doesn't count, since on relaxing one of the two atoms goes back to its own site. But the exchange of Pt–Sb (2.78 Å) then leaves another defect, with an atom of Pt 2.3 Å from the nearest Pt site. That takes only about 1.4 eV, on the relaxation's k-points and with no further check, so the crystal may disorder more easily than its swap suggests."]}, "run_times": {"this_property": ["The learned potential PET-OMat, relaxations of a supercell with an antisite pair, 2 runs (48 atoms): 20 s (1 defect position) and 30 s (2 defect positions) on 16 vCPUs.", "r²SCAN relaxation in a fixed cell, 4 runs (48 atoms, 3×3×3 k-mesh): from 98 s (4 steps) to 4.6 min (8 steps) on 16 vCPUs (Intel Xeon), summing to 13 min.", "r²SCAN single point, 8 runs (48 atoms): from 68 s (3×3×3 k-mesh, spin-polarised) to 5.1 min (175 k-points) on 16 vCPUs, summing to 24 min.", "r²SCAN single point, 2 runs (4 atoms): 5 s (324 k-points) and 51 s (2,100 k-points) on 4 vCPUs (Intel Xeon 6975P-C).", "Together these used 10 vCPU-hours.", "Its runs, timed or not, include those on the perfect crystal."]}}